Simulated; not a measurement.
{"formula": "C7H4CdN4O3", "space_group": "P2_1/c", "property": "effective masses", "method": {"name": "r²SCAN+rVV10 without spin–orbit coupling or phonons, as the bare bands' conductivity masses, averaged over each edge's carriers at 300 K", "program": "The DFT code and BoltzTraP2 26.3.1"}, "notes": ["A carrier's mass is the harmonic mean over directions.", "The distance to the next band is the least at one k-point, among the states within 0.1 eV of the edge.", "A density-of-states mass gives the effective density of states at 300 K, and can lie under the conductivity mass where a band isn't parabolic.", "Values are capped at 50 mₑ. A heavier mass is only rough, and the interpolation's noise can make it far too light.", "Coordinates of k are in the reciprocal axes of the conventional cell.", "The remaining notes are on the crystal's structure and ground state.", "The gap in r²SCAN+rVV10 is typically 20 to 30% too narrow, by our tests."], "caution": "Some of these results are doubtful; see the notes after them.", "values": {"electron_mass_mₑ": 8.5, "electron_masses_by_direction_mₑ": {"at 7° from the normal to the bc plane": 5.9, "at 7° from c": 8.9, "along b": 14}, "electron_density_of_states_mass_mₑ": 6.1, "effective_density_of_conduction_states_at_300_K_per_cm3": 3.8e+20, "conduction_bottom_at": "zone-boundary point k = (0.5, 0, 0)", "distance_to_the_next_conduction_band_eV": 0.0, "hole_mass_mₑ": 30, "hole_masses_by_direction_mₑ": {"at 11° from [101]": 24, "along b": 25, "at 5° from [10−1]": "over 50"}, "hole_density_of_states_mass_mₑ": 16, "effective_density_of_valence_states_at_300_K_per_cm3": 1.5e+21, "valence_top_at": "Γ", "distance_to_the_next_valence_band_eV": 0.0}, "structure": {"cell": {"a": 9.51, "b": 10.188, "c": 8.588, "beta": 108.72}, "sites": [["Cd", "4e", 0.219, 0.249, 0.3225], ["C", "4e", -0.0016, 0.0041, 0.7547], ["C", "4e", 0.0866, 0.6491, 0.9325], ["C", "4e", 0.1697, 0.5342, 0.977], ["C", "4e", 0.2243, 0.7435, 0.6535], ["C", "4e", 0.2799, 0.524, 0.1327], ["C", "4e", 0.4255, 0.1531, 0.1801], ["C", "4e", 0.4311, 0.6543, 0.3631], ["O", "4e", 0.303, 0.1467, 0.0655], ["O", "4e", 0.3499, 0.0746, 0.7], ["O", "4e", 0.4365, 0.1632, 0.329], ["N", "4e", 0.0219, 0.1277, 0.7128], ["N", "4e", 0.1146, 0.0571, 0.3553], ["N", "4e", 0.1135, 0.7368, 0.5174], ["N", "4e", 0.3031, 0.6458, 0.2154], ["H", "4e", 0.064, 0.5422, 0.3682], ["H", "4e", 0.2599, 0.6557, 0.7274], ["H", "4e", 0.4276, 0.7465, 0.4265], ["H", "4e", 0.4291, 0.5744, 0.4466]], "relaxed_in": "r²SCAN+rVV10", "starting_structure": "a measured one from the Crystallography Open Database"}, "ground_state": {"method": "r²SCAN+rVV10", "program": "dft", "energy_above_hull_meV_per_atom": 161, "magnetic_order": "none"}, "notes_on_the_results": {"notes": ["The valence band comes within 0.02 eV of its top at the zone-boundary point k = (0.5, 0, 0) too.", "Holes, whose edge lies at Γ: 24.4 mₑ at 11° from [101], 25.1 along b and 55 at 5° from [10−1], with a harmonic mean of 30.3. Their band comes within 0.02 eV of that edge at the zone-boundary point k = (0.5, 0, 0), where the gap counts as direct. Their density-of-states mass, with all bands and valleys, is 15.6 mₑ. At the edge's own wavevector, the next band lies 0.11 eV lower. Among the states within 0.1 eV of the edge, that vertical distance falls to zero.", "A check of the slopes at some points suggests that the interpolation makes the electrons about 8% too heavy.", "The remaining notes are on the crystal's structure and ground state.", "The crystal's relaxation moved far from the starting structure.", "Its volume ends 7% smaller than in the measured structure from which it began."], "on_the_method": {"known_error": "We have no test on bands as narrow as its electrons' and holes', whose masses depend strongly on the functional, and whose real carriers often hop as small polarons."}}, "run_times": {"this_property": ["r²SCAN+rVV10 single point with band energies, 6 runs (76 atoms, 16 k-points): from 11 s (bands at 1 k-point) to 2.5 min (bands at 320 k-points) on 16 vCPUs (AMD EPYC), summing to 6.8 min.", "BoltzTraP2, band interpolation and Boltzmann transport (76 atoms, 11 bands, 200 irreducible k-points): 3 s on 4 vCPUs (Intel Xeon).", "Together these used 1.8 vCPU-hours."]}}